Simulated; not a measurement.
{"formula": "TlCu(SO4)(OH)", "space_group": "P2_1/m", "property": "dielectric response", "method": {"name": "r²SCAN+rVV10 finite displacements for the vibrations and the Born charges, by forces and Berry phases, and HSE06 perturbation theory for the electronic permittivity, at 0 K, in its magnetic order and averaged over that order's domains", "program": "dft", "known_error": "In our tests of this method on magnetic insulators in which HSE06 gave a value, most of them with a U, the electronic permittivity was typically 5% from the measured one (12 crystals, whose mean errors reached 10%), and the static one typically 7% (15, many measured at room temperature, whose mean errors reached 21%), but no tested crystal was molecular or hydrogen-bonded or was made of layers or chains."}, "notes": ["Perturbation theory here doesn't take r²SCAN with spin, so the electronic permittivity is HSE06's, on the same structure.", "Harmonic stretches of bonds to H lie several per cent above the real ones.", "Any group that turns in the real crystal, and would add to the static permittivity, is held here in one orientation.", "The indices and the reflectance, at normal incidence, hold well below the gap and above the vibrations, and the polarisability is by Clausius and Mossotti's relation. A single permittivity is a mean over directions, and the single index and the reflectance follow from the mean electronic permittivity. The principal indices are listed lowest first, and the birefringence is their spread.", "Tensors have x along a and y in the plane of a and b, and a Born tensor is that of the atom at its site's listed position, with a row for each direction of the field. An element's sites are numbered in the structure's order.", "The listed frequencies are harmonic, at Γ and transverse, with each degenerate set given once. Stability away from Γ wasn't calculated.", "The values leave out spin–orbit coupling.", "The remaining notes are on the crystal's structure and ground state.", "Without a U, the gap in r²SCAN+rVV10 of a compound with moments on an open d shell can be several times too narrow.", "r²SCAN+rVV10 can choose the wrong magnetic order, or give one to a crystal that really has none."], "values": {"static_permittivity": 15.5, "electronic_permittivity": 3.3, "ionic_permittivity": 12.2, "refractive_index": 1.82, "principal_refractive_indices": [1.762, 1.834, 1.852], "birefringence": 0.089, "reflectance_below_the_gap": 0.084, "electronic_polarisability_Å3_per_formula_unit": 11.7, "static_permittivity_tensor": [[10.7, 0, -1.0], [0, 24.2, 0], [-1.0, 0, 11.7]], "electronic_permittivity_tensor": [[3.12, 0, 0.06], [0, 3.43, 0], [0.06, 0, 3.35]], "born_charges_e": [{"site": "Tl", "mean": 1.89, "tensor": [[1.53, 0, 0.22], [0, 1.73, 0], [0.01, 0, 2.39]]}, {"site": "Cu", "mean": 2.0, "tensor": [[1.91, -0.22, -0.13], [0.15, 2.32, -0.12], [0.34, -0.01, 1.76]]}, {"site": "H", "mean": 0.49, "tensor": [[0.63, 0, -0.13], [0, 0.43, 0], [0.01, 0, 0.4]]}, {"site": "S", "mean": 3.83, "tensor": [[3.79, 0, 0.42], [0, 3.54, 0], [-0.01, 0, 4.15]]}, {"site": "O1", "mean": -1.36, "tensor": [[-0.97, 0, 0.1], [0, -1.36, 0], [-0.14, 0, -1.76]]}, {"site": "O2", "mean": -1.71, "tensor": [[-1.6, 0, 0.43], [0, -1.35, 0], [0.74, 0, -2.18]]}, {"site": "O3", "mean": -1.74, "tensor": [[-1.83, 0, -0.99], [0, -1.22, 0], [-0.93, 0, -2.16]]}, {"site": "O4", "mean": -1.69, "tensor": [[-1.73, -0.76, 0.04], [-0.79, -2.05, 0.03], [-0.01, -0.06, -1.3]]}], "infrared_active_frequencies_cm-1": [30, 45, 78, 85, 102, 121, 137, 168, 168, 236, 280, 284, 325, 440, 483, 541, 546, 575, 606, 620, 769, 876, 885, 1014, 1139, 1150, 3656], "permittivity_that_each_adds": [4.79, 1.15, 1.56, 2.19, 0.05, 0.98, 0.19, 0.01, 0.06, 0.11, 0.06, 0.22, 0.03, 0.0, 0.0, 0.02, 0.05, 0.06, 0.07, 0.06, 0.06, 0.08, 0.15, 0.06, 0.09, 0.1, 0.01], "other_optical_frequencies_cm-1": [31, 45, 64, 83, 100, 116, 132, 184, 213, 275, 423, 448, 470, 508, 567, 601, 608, 748, 869, 884, 1013, 1142, 1165, 3659], "highest_polar_longitudinal_frequency_cm-1": 3665}, "structure": {"cell": {"a": 4.442, "b": 5.809, "c": 8.77, "beta": 95.22}, "sites": [["Tl", "2e", 0.114, 0.25, 0.3963], ["Cu", "2a", 0, 0, 0], ["H", "2e", 0.4086, 0.25, 0.1072], ["S", "2e", 0.4864, 0.25, 0.7747], ["O", "2e", 0.1902, 0.25, 0.109], ["O", "2e", 0.6579, 0.25, 0.6396], ["O", "2e", 0.7094, 0.25, 0.9206], ["O", "4f", 0.3039, 0.0396, 0.783]], "relaxed_in": "r²SCAN+rVV10", "starting_structure": "a measured one from the Crystallography Open Database"}, "ground_state": {"method": "r²SCAN+rVV10", "program": "dft", "energy_above_hull_meV_per_atom": 0, "magnetic_order": "antiferromagnetic", "kind_of_order_is_decided_in_this_method": false}, "notes_on_the_results": {"notes": ["Light that passes straight through the layers has indices of 1.767 and 1.852, which differ by 0.085.", "For a field straight across the layers the static permittivity is 11.7. Of the 12.2 that the ions add to the mean permittivity, 4.79 comes from the vibration at 30 cm⁻¹ (kinetic energy 45% Tl, 24% O and 21% Cu), 2.19 from that at 85 cm⁻¹ (39% O, 39% Tl and 17% S) and 1.56 from that at 78 cm⁻¹ (65% O and 31% Cu). The polar vibrations' mean frequency, weighted by what each adds and taken over inverse squares, is 44 cm⁻¹.", "The lowest optical vibration's kinetic energy is 45% Tl, 24% O and 21% Cu, and the highest one's 94% H.", "The structure's symmetry forbids piezoelectricity.", "For comparison, the crystal was relaxed again and calculated wholly in PBEsol, with a U of 7 eV on Cu, without dispersion forces. Its volume there is 2.3% larger. Its gap on the k-mesh is then 1.92 eV. That gives a mean electronic permittivity of 3.78 and no firm static one, with the lowest vibration at 12 cm⁻¹. That relaxation, and any run in PBEsol with phonons or Berry phases, count in this record's times, but not in its values."]}, "run_times": {"this_property": ["r²SCAN+rVV10 finite-difference Γ-point phonons with their ground state (36 atoms, 36 k-points, spin-polarised): 24 min on 16 vCPUs (AMD EPYC).", "r²SCAN+rVV10 single point with Berry-phase polarisation, 67 runs (36 atoms, 84 k-points, spin-polarised): 25 s to 3.0 min each on 16 vCPUs, summing to 87 min.", "HSE06 single point (36 atoms, 12 k-points, spin-polarised): 3.1 min on 16 vCPUs (Intel Xeon).", "HSE06 DFPT permittivity and Born charges with their ground state (36 atoms, 12 k-points, further k-points of its own for the field's response, spin-polarised): 11 min on 32 vCPUs (Intel Xeon).", "PBEsol+U single point, 2 runs (36 atoms, 20 k-points, spin-polarised): 33 to 46 s each on 4 vCPUs (AMD EPYC).", "PBEsol+U search for the lowest filling of the orbitals (36 atoms, 6 k-points, spin-polarised, light settings): 26 s on 4 vCPUs (AMD EPYC).", "PBEsol+U relaxation, 2 runs (36 atoms, spin-polarised): 41 s (20 k-points, 10 steps) and 48 s (108 k-points, 2 steps) on 16 vCPUs (AMD EPYC).", "PBEsol+U single point with band energies, 3 runs (36 atoms, 108 k-points, spin-polarised): from 57 s (bands at 28 k-points) to 85 s (bands at 79 k-points) on 16 vCPUs (AMD EPYC), summing to 3.5 min.", "PBEsol+U DFPT Γ-point phonons, permittivity and Born charges with their ground state (36 atoms, 36 k-points, further k-points of its own for the field's response, spin-polarised): 8.7 min on 16 vCPUs (Intel Xeon).", "Together these used 40 vCPU-hours."]}}